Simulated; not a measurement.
{"property": "core-level binding energies and their shifts (XPS)", "surface": "β-Si₃N₄(0001) with 6.0 NH₂ and 6.0 NH per nm²", "species": "GaMe3 (trimethylgallium), adsorbed whole. Its Ga is bonded to 1 N of the surface.", "structure_from": "r²SCAN+rVV10 in our DFT code relaxed it, after a search with a learned potential. It's the lowest structure found in which the adsorbate stays whole, and its reactions, which may lead lower, weren't searched for. In that functional it lies at -1.07 eV from the clean slab and the free adsorbate.", "series": ["Core levels after adsorption of compounds of Ga on β-Si₃N₄(0001) with 6.0 NH₂ and 6.0 NH per nm², changing the ligands", "Core levels after adsorption of the compounds MMe3 on β-Si₃N₄(0001) with 6.0 NH₂ and 6.0 NH per nm², changing the central atom M", "Core levels after adsorption of GaMe3 on NHx-ended nitrides, changing the nitride", "Core levels after adsorption of GaMe3 on NHx-ended silicon nitride, changing its form and face", "Core levels after adsorption of GaMe3 on the metals, nitrides and oxides that meet in selective deposition, changing the surface", "Core levels after adsorption of GaMe3 on β-Si₃N₄(0001), changing how the surface is ended"], "slab": "The slab was cut from the bulk crystal, with five atomic planes. Its lowest layers are held at the bulk's places, and their cut bonds are capped with H. Its top was annealed with the learned potential PET-MAD-S 1.6, and r²SCAN+rVV10 then chose among several forms. Here its cell has 45 Si, 69 N, 54 H, Ga and 3 C in all, on 1.50 nm², which makes 0.67 of the added species per nm². The crystal's own narrow channels run straight through the slab, to its held back.", "definition": "A binding energy is the energy that takes one electron out of that atom's core shell, with the other electrons relaxed and the nuclei held, as in the main line of an X-ray photoelectron spectrum (XPS). It counts from the clean face's vacuum level, with the substrate's own lines held where they are on the clean face, as spectra are aligned in practice. A measured spectrum counts from the sample's Fermi level, and so lies several eV lower, so it's the distances between the lines here, the substrate's included, that compare with one. A shift is this line less the other, so that a positive one is a higher binding energy. Its initial-state part is the change in the depth of the shell's Kohn–Sham level without a hole, and its final-state part is the rest, which is negative where the hole is better screened. Satellites, multiplets and vibrations are left out.", "method": "Plane-wave PAW DFT in VASP 6.6.1, in r²SCAN, HSE06 and PBEsol, all on that one structure, with a cutoff of 450 eV, real-space projectors, Gaussian smearing of 0.05 eV, the Γ point, and the Coulomb kernel cut off across the vacuum. The PAW files are Si_GW, N_GW, H, Ga_d and C. Each energy is the difference of two self-consistent total energies, with and without the hole (ΔSCF). The hole is spherical and has no spin, and the rest of the core is frozen. The runs have no spin. The electron leaves the slab. Our own classical correction turns the thin slab, with a hole in every cell, into a thick solid with one hole. It treats the hole as a charge in a layered dielectric (after Komsa and Pasquarello, Phys. Rev. Lett. 110, 095505, 2013), whose permittivity is the slab's own answer to a field in r²SCAN. With a hole the bands' fillings are held, with few or no empty bands, so VASP's warnings of too few bands and of their order are expected. The energy is minimised until a step gains under 3 meV, or for at most 16 steps (twice, if those still gain over 30), in PBEsol from the ground state's orbitals, and then in each other functional from the last one's. That aims at the state which grows out of the ground state, though where the hole pulls an empty level down, electrons can drift into it. Charges are Bader's, from critic2, and count the hole's own. They're only a rough guide to a shift, since a hole makes its atom's basin swell, and the border between two atoms of one element moves easily. So a species' gain of Bader electrons overstates what the hole draws from the slab, most of all where its atom is bonded to the surface. A bond here is a distance within about 0.4 Å of the sum of two covalent radii.", "scale": "The calculation gives only differences, so each functional is made to match one measured line of each element, which no shift depends on: Ga 2p3/2 at 1116.4 eV from the Fermi level in gallium (as given by the X-Ray Data Booklet), with HSE06 made to match r²SCAN on GaMe3 gas instead; C 1s at 290.84 eV in CH4 gas (as given by Wang and Chong, 2025); N 1s at 405.52 eV in NH3 gas (as given by Jana and Herbert, 2023); Si 2p3/2 at 107.1 eV in SiH4 gas (our estimate from the 107.3 eV that Ozaki et al., 2016 give for Si 2p, which we take for the doublet's centre). ", "known_errors": "Our lab check was on OH, water and small molecules on oxides, half of them on TiO₂. r²SCAN missed 14 measured shifts between two lines of one element in one sample by 0.30 eV on average, or 11% of their mean size (HSE06 by 0.31 eV and PBEsol by 0.29 eV), and by 1.1 at most, and had the right sign in 14 of the 14 of 0.2 eV or more. It missed 4 distances between lines of unlike elements by 0.34 eV on average, or 0.16% (HSE06 by 0.26 eV and PBEsol by 0.53 eV), and by 0.5 at most. That met our own marks. It had no case like this one, with such a species on this sort of substrate, so these values' errors may be larger. The scale of Ga is set in a metallic crystal, and carries over to other materials less well. On such scales r²SCAN's binding energies of gases were off from measurements by -0.1 to +0.1 eV for Sn, -1.2 to -0.3 eV for Ti, -1.1 to -0.3 eV for Cr, +0.3 to +0.4 eV for Fe and +0.2 to +0.9 eV for Co (at most 0.3%), and no other element was tested. A distance between such a line and another element's has that error too, and shifts between like compounds should be surer. On the molecules by which we chose the PAW files, r²SCAN's shifts differed on average from those of all-electron PySCF, whose whole core relaxes, by 0.04 eV for Ga (2%; 4 molecules; 0.29 eV in the final-state part alone), 0.05 eV for C (1%; 10 molecules; 0.03 eV in the final-state part alone), 0.04 eV for N (1%; 8 molecules; 0.02 eV in the final-state part alone) and 0.18 eV for Si (7%; 6 molecules; 0.11 eV in the final-state part alone). In tests on a few insulators and semiconductors, a line moved by 0.03 eV on average and 0.16 at most with the holes twice as far apart, at the same coverage (21 holes, in PBEsol); by 0.03 eV on average and 0.10 at most with a thicker slab (9 holes, in PBEsol); by 0.01 eV on average and 0.08 at most with a finer k-mesh (15 holes, in PBEsol); by 0.03 eV on average and 0.13 at most with a cutoff of 600 eV and exact projectors (9 holes, in r²SCAN). Between our thin slabs of one compound, the distance of the substrate's own lines from each other varies by up to about 0.4 eV (0.7 in SrTiO₃). No shift of a surface species from a free molecule was checked against measurements, and such a one also has the error of the face's vacuum level. The lines are for this coverage, and include the field of the species in the other cells. In three PBEsol tests outside metals, a quarter of the coverage moved a line by 0.14 to 0.37 eV, or 14 to 27% of the species' change to the vacuum level. A line also depends on its structure: bonds 0.02 Å shorter moved one molecule's Hf 4f by 0.22 eV.", "substrate": {"about": "Its own lines are of a hole on one atom near the clean slab's middle, which is only 4 Å under its outermost atoms, moved by their initial-state shifts to the mean of that element's atoms there.", "binding_energy_eV": {"Si 2p3/2": {"r²SCAN": 104.67, "HSE06": 104.68, "PBEsol": 104.55}, "N 1s": {"r²SCAN": 400.42, "HSE06": 400.44, "PBEsol": 400.55}}, "standard_deviation_of_those_atoms'_levels_in_r²SCAN_eV": {"Si": 0.05, "N": 0.1}, "electronic_permittivity_in_the_slab's_middle_in_r²SCAN": 4.1, "change_of_the_vacuum_level_from_the_clean_face's_in_r²SCAN_eV": 0.88}, "lines": [{"line": "Ga 2p3/2", "atom": "Ga1", "which_is": "Ga in GaMe3, bonded to 3 C, and to N of the surface", "atoms_like_it_with_itself": 1, "bond_lengths_ang": {"C": [1.99, 1.99, 1.99], "surface N": [2.14]}, "height_over_the_clean_face's_outermost_heavy_atom_ang": 2.1, "binding_energy_eV": {"r²SCAN": 1120.03, "HSE06": 1120.03, "PBEsol": 1119.92}, "shifts": [{"from": "free GaMe3's Ga bonded to 3 C", "eV": {"r²SCAN": -3.12, "HSE06": -3.13, "PBEsol": -3.15}, "initial-state_part_in_r²SCAN_eV": -1.97, "final-state_part_in_r²SCAN_eV": -1.15}], "in_r²SCAN": {"bader_charge_without_and_with_the_hole_e": [1.32, 1.59], "species'_gain_of_bader_electrons_with_the_hole": 0.15, "correction_for_the_hole's_images_already_included_eV": 2.42}}, {"line": "C 1s", "atom": "C2", "which_is": "C in GaMe3, bonded to 3 H and Ga", "atoms_like_it_with_itself": 3, "bond_lengths_ang": {"H": [1.09, 1.09, 1.09], "Ga": [1.99]}, "height_over_the_clean_face's_outermost_heavy_atom_ang": 2.4, "binding_energy_eV": {"r²SCAN": 287.19, "HSE06": 287.2, "PBEsol": 287.27}, "shifts": [{"from": "free GaMe3's C bonded to 3 H and Ga", "eV": {"r²SCAN": -2.39, "HSE06": -2.4, "PBEsol": -2.41}, "initial-state_part_in_r²SCAN_eV": -1.37, "final-state_part_in_r²SCAN_eV": -1.02}], "in_r²SCAN": {"bader_charge_without_and_with_the_hole_e": [-0.38, -1.2], "species'_gain_of_bader_electrons_with_the_hole": 0.1, "range_of_the_like_atoms'_initial-state_shifts_from_this_one_eV": [-0.04, 0.12], "correction_for_the_hole's_images_already_included_eV": 2.45}}, {"line": "N 1s", "atom": "N3", "which_is": "surface N bonded to 2 H and Si, and to Ga of the species", "atoms_like_it_with_itself": 1, "bond_lengths_ang": {"H": [1.02, 1.02], "Si": [1.77], "species Ga": [2.14]}, "hydrogen_bonds": ["donated to N, 2.06 Å from the H"], "height_over_the_clean_face's_outermost_heavy_atom_ang": 0.0, "binding_energy_eV": {"r²SCAN": 402.54, "HSE06": 402.57, "PBEsol": 402.51}, "shifts": [{"from": "the substrate's own line", "eV": {"r²SCAN": 2.12, "HSE06": 2.13, "PBEsol": 1.96}, "initial-state_part_in_r²SCAN_eV": 1.47, "final-state_part_in_r²SCAN_eV": 0.65}], "in_r²SCAN": {"bader_charge_without_and_with_the_hole_e": [-1.6, -1.44], "correction_for_the_hole's_images_already_included_eV": 2.16}}], "agreement_of_the_functionals": {"shifts_whose_sign_they_agree_on": 3, "shifts_whose_sign_they_disagree_on": 0, "their_mean_span": "0.07 eV, or 3% of the shifts' mean size"}, "clean_face's_top_atoms'_binding_energies_in_r²SCAN_eV": ["N bonded to 2 H and Si, 0.0 Å deep: 402.16", "N bonded to H and 2 Si, 1.5 Å deep: 400.95", "N bonded to 3 Si, 1.2 Å deep: 400.59", "N bonded to 3 Si, 2.9 Å deep: 400.64"], "structure": {"about": "In Å, with z along the outward normal. The atoms with lines are numbered, and the rest of the species and the slab's nearest atoms follow.", "cell_ang": [[13.158, 0.0, 0.0], [-6.579, 11.395, 0.0], [0.0, 0.0, 23.0]], "atoms": ["Ga1 0.00 0.00 0.00", "C2 1.48 1.29 0.29", "N3 -0.50 -0.16 -2.08", "H 1.97 1.02 1.23", "H 1.11 2.31 0.42", "H 2.25 1.30 -0.48", "C 0.45 -1.89 0.45", "H -0.22 -2.61 -0.04", "H 0.35 -2.04 1.52", "H 1.48 -2.14 0.19", "C -1.81 0.60 0.56", "H -1.92 0.60 1.65", "H -2.01 1.62 0.22", "H -2.60 -0.05 0.16", "H -1.08 -0.99 -2.02", "H -1.17 0.60 -2.24", "Si 0.50 -0.26 -3.54", "H 1.35 -3.54 -1.24", "H 1.16 2.64 -1.92", "H 3.12 -0.72 -1.26", "H -3.34 2.98 -1.26", "H 2.25 1.08 -2.90", "H 1.49 4.14 -1.27", "N 3.64 -0.49 -2.10", "N 1.49 1.12 -3.59", "N 1.52 -1.62 -3.37", "H -3.16 0.21 -2.94", "N -2.69 0.84 -3.60", "N 1.45 3.59 -2.11", "H -1.93 3.51 -1.97", "N -0.45 -0.20 -4.98", "H -5.11 0.33 -1.27", "H -1.36 -2.97 -2.76", "N 1.41 -4.05 -2.11", "N -2.91 3.32 -2.11", "H -1.93 -4.55 -1.74", "H 4.61 -0.29 -1.90", "N -0.82 -3.01 -3.61"]}, "run_times": ["the ground state of a slab in VASP, in PBEsol and then r²SCAN and then HSE06, with its answer to a field (172 atoms): 1,500 s on 16 vCPUs (AMD EPYC).", "a core hole of a slab in VASP, in PBEsol and then r²SCAN and then HSE06, 3 runs (172 atoms): 785 to 1,009 s each on 16 vCPUs (AMD EPYC)."]}